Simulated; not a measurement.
{"formula": "C24H20BCs", "space_group": "I-42m", "property": "band gap", "method": {"name": "HSE06, without phonons or spin–orbit coupling, but for the values that name the coupling", "program": "dft"}, "notes": ["HSE06's band edges were sought on its k-mesh, at points where the ground state's bands lie at or near their edges, and where its own levels pointed to a narrower gap. So a place that symmetry doesn't fix is usually taken from those bands, and is only rough.", "Coordinates of k are in the reciprocal axes of the conventional cell."], "structure": {"cell": {"a": 11.036, "c": 8.295}, "sites": [["Cs", "2a", 0, 0, 0], ["B", "2b", 0, 0, 0.5], ["C", "8i", 0.0829, 0.0829, 0.3785], ["C", "8i", 0.2116, 0.2116, 0.1347], ["C", "16j", 0.0408, 0.1933, 0.3154], ["C", "16j", 0.1032, 0.2568, 0.1963], ["H", "8i", 0.2408, 0.2408, 0.5393], ["H", "16j", 0.0447, 0.2295, 0.6418], ["H", "16j", 0.0662, 0.341, 0.1496]], "relaxed_in": "r²SCAN+rVV10", "starting_structure": "a measured one from the Crystallography Open Database"}, "values": {"band_gap_eV": 4.78, "gap_type": "indirect", "valence_top_at": "zone-boundary point k = (0.5, 0, 0.5)", "conduction_bottom_at": "near k = (0, 0, 0.38)", "least_direct_gap_eV": 4.82, "least_direct_gap_at": "near k = (0.07, 0, 0.47)", "band_gap_with_spin_orbit_eV": 4.78}, "ground_state": {"method": "r²SCAN+rVV10", "program": "dft", "energy_above_hull_meV_per_atom": 133, "band_gap_eV": 4.01, "magnetic_order": "none"}, "notes_on_the_results": {"notes": ["At their nearest, the two edges' k-points lie 0.30 Å⁻¹ apart.", "Spin–orbit coupling doesn't change the gap in r²SCAN on this structure, and so is taken not to change HSE06's.", "The remaining notes are on the crystal's structure and ground state.", "Its volume ends 6% smaller than in the measured structure from which it began. The calculation leaves out thermal and zero-point expansion."], "on_the_method": {"known_error": "In our tests on crystals other than halides to which it gave 4 to 6 eV, HSE06 missed 14 measured band gaps by 0.4 eV on average, nearly always too narrow, and 28 edges of absorption by as much, either way."}}, "run_times": {"this_property": ["HSE06 single point with band energies (46 atoms, 3×3×3 k-mesh, bands at 6 k-points): 64 s on 16 vCPUs (AMD EPYC).", "r²SCAN single point (46 atoms, 3×3×3 k-mesh): 18 s on 4 vCPUs (AMD EPYC).", "r²SCAN single point (46 atoms, 96 k-points): 14 s on 16 vCPUs (AMD EPYC).", "r²SCAN single point with band energies, 3 runs (46 atoms, 3×3×3 k-mesh): from 10 s (bands at 17 k-points) to 18 s (bands at 40 k-points) on 16 vCPUs (AMD EPYC), summing to 42 s.", "r²SCAN+SOC single point with band energies (46 atoms, 3×3×3 k-mesh, with a search for the band edges over many further k-points): 53 s on 16 vCPUs (AMD EPYC).", "Together these used 47 vCPU-minutes.", "Of these, the runs added for a study of the band edges with spin–orbit coupling (methods run: r²SCAN, r²SCAN+SOC) used 30 vCPU-minutes.", "A calculation may also rest on runs that weren't added for it."]}}